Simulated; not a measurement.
{"formula": "GeAs4Te7", "space_group": "P-3m1", "property": "orbital make-up of the electronic states", "method": {"name": "r²SCAN+rVV10, with Löwdin's projections of the states", "program": "our DFT code", "known_error": "In our tests on 61 crystals, our DFT code and VASP agreed within 0.05 eV on a centre and 1 point on a share nine times in ten, but another choice of orbitals often changes a share by 10 to 60% of itself, and typically moves a centre by 0.1 eV, or by 0.3 for an early metal's d and 0.7 for a metal's p."}, "notes": ["Our DFT code projects the states on free atoms' orbitals, made orthogonal by Löwdin's method, and our own script averages over energy, so counts and shares are approximate.", "A shell's centre is the mean energy of the middle 80% of its filled states, over all its element's atoms, and its marks are the means around their 10% and 90% points. Its count includes its share of the bonds, so a formally empty shell has one too.", "Energies are from the valence-band top, and states are counted down to −17 eV. A shell may have gaps between its marks, so its centre is a mean and needn't be a level. Weight in a distant band can pull a mark far out, and the centre too.", "The shares of the highest filled and the lowest empty state are means over any states that are degenerate with them. Those within 0.3 eV can differ, since a flatter band nearby can outweigh that state.", "The rest of the states lies in shells that aren't named, such as most elements' outer s, or in no orbital, as between the atoms.", "These states are calculated without spin–orbit coupling, which would split Te 5p, and could mix or swap the make-up of the band edges.", "The remaining notes are on the crystal's structure and ground state.", "The ground state's two gaps alone don't show whether spin–orbit coupling has inverted the bands.", "With spin–orbit coupling a gap in r²SCAN+rVV10 is usually too narrow, unless the bands are inverted, so it needn't be nearer the real one than the gap without."], "caution": "The crystal's structure or ground state is in some doubt; see the notes after the results.", "structure": {"cell": {"a": 4.076, "c": 23.197}, "sites": [["Ge", "1a", 0, 0, 0], ["As", "2d", "1/3", "2/3", 0.1554], ["As", "2d", "1/3", "2/3", 0.4211], ["Te", "1b", 0, 0, 0.5], ["Te", "2c", 0, 0, 0.2228], ["Te", "2d", "1/3", "2/3", 0.6471], ["Te", "2d", "1/3", "2/3", 0.9248]], "relaxed_in": "r²SCAN+rVV10", "starting_structure": "a calculated one from the Materials Project"}, "values": {"filled_shells": {"Ge 4s": {"electrons_per_atom": 1.8, "centre_eV": -7.47, "lower_mark_eV": -11.6, "upper_mark_eV": -1.1}, "Ge 4p": {"electrons_per_atom": 2.2, "centre_eV": -4.1, "lower_mark_eV": null, "upper_mark_eV": -1.7}, "As 4s": {"electrons_per_atom": 1.9, "centre_eV": -10.89, "lower_mark_eV": -13.7, "upper_mark_eV": -3.3}, "As 4p": {"electrons_per_atom": 3.0, "centre_eV": -4.27, "lower_mark_eV": -9.5, "upper_mark_eV": -2.2}, "Te 5s": {"electrons_per_atom": 1.9, "centre_eV": -11.29, "lower_mark_eV": -13.4, "upper_mark_eV": -6.9}, "Te 5p": {"electrons_per_atom": 4.1, "centre_eV": -2.92, "lower_mark_eV": -6.8, "upper_mark_eV": -0.8}}, "shares_within_0.3_eV_of_the_valence_band_top_percent": {"Te 5p": 74, "Ge 4s": 9, "As 4p": 7, "As 4s": 6, "Te 5s": 1, "Ge 4p": 1, "the rest": 2}, "shares_within_0.3_eV_of_the_conduction_band_bottom_percent": {"As 4p": 46, "Te 5p": 36, "Ge 4p": 8, "Te 5s": 5, "As 4s": 1, "the rest": 4}, "shares_of_the_highest_filled_state_percent": {"Te 5p": 79, "As 4s": 7, "Ge 4s": 7, "As 4p": 4, "Te 5s": 1, "the rest": 2}, "shares_of_the_lowest_empty_state_percent": {"As 4p": 52, "Te 5p": 24, "Ge 4p": 11, "Te 5s": 10, "the rest": 3}}, "ground_state": {"method": "r²SCAN+rVV10", "program": "our DFT code", "energy_above_hull_meV_per_atom": 21, "magnetic_order": "none"}, "notes_on_the_results": {"notes": ["Part of Ge 4p lies far down, among the s bands, which pull its lower mark down to −11.2 eV, so that isn't given as a value.", "The remaining notes are on the crystal's structure and ground state.", "In r²SCAN+rVV10, a gap as narrow as this crystal's is often half the real one, or less."]}, "run_times": {"this_property": ["Our DFT code, r²SCAN+rVV10 single point with density of states (12 atoms, 192 k-points, 768-point k-mesh for the density of states): 39 s on 16 vCPUs (Intel Xeon)."]}}